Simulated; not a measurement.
{"fragment": "F", "formula": "F", "covered_by": "CH3*, 6 in the cell, or 5.6 a nm²", "face": "RuAl(100)", "about": "Part of a network of reactions for the thermal atomic layer deposition of RuAl on itself. The slab was cut from the crystal at rev-vdW-DF2's lattice (a = 2.993 Å), and is 8.8 Å thick, with its lowest 57% of atoms held and Al outermost. In rev-vdW-DF2 it had the lowest surface energy of 8 endings of 5 low-index faces that aren't polar, each in its smallest cell, at chemical potentials midway between those of the film's equilibria with its two neighbouring solids. In rev-vdW-DF2's tests of this slab with Cl, CO and an adatom, a finer k-mesh than the energies' moved an energy of adsorption by up to 0.02 eV (0.9%), a wider cell (where the site was the same) by 0.02 eV (0.9%), and more held layers by 0.02 eV (1.2%), where the percentages are of those energies' mean size.", "method": "Plane-wave PAW DFT in our DFT code. rev-vdW-DF2 made the structures and vibrations, from starts that learned potentials proposed, and r²SCAN+rVV10, optB88-vdW and RPBE are single points on those structures. optB88-vdW is close kin to rev-vdW-DF2, so their agreement shows little. RPBE has no dispersion, so it binds large fragments too weakly, to the slab and to each other. A star marks what is adsorbed. Energies are electronic, with no zero-point energy unless they say so. PET-MAD ran with D3 dispersion. The slab is Al48Ru36, with its lowest 48 atoms held, in a cell of 1.07 nm² by 25 Å, with a dipole correction. Its k-mesh is 2×2 shifted for structures and 3×3 for energies, which are extrapolated from a Gaussian smearing of 0.2 eV. Each energy had a search for lower electronic states. rev-vdW-DF2's also tested for a magnet, and the other methods have spin only where it found one. In a bond or a structure the slab's atoms are marked (s) and the layer's (l), and z is from the slab's highest atom under the layer alone. Atoms count as bonded within 1.22 times the sum of their covalent radii plus 0.1 Å, and hollows of different stacking aren't told apart. Wavenumbers are with the slab held still, so by the reduced mass the stretch of a bond to one of its atoms is too low, by up to about half where that atom is much the lighter. The layer is held still too, so the stretch of a heavy atom's bond to one of its light atoms can be several times too low. The layer's copies are spectators, and whatever the equation names is added to them. Every structure has that same count, which stay whole on the slab but are arranged anew, and its energy is taken against the layer alone, as its own search arranged it, which needn't be the lowest way. What is added can squeeze the spectators into the rest of a small cell, which can cost more than on a wide face at this coverage. Only a metal atom that is added, bare or in a complex, may bond to spectators, and not if one of its ligands is their like. Any other bond to one counts as another species, and so as another step. Whether such a layer would form, or last at a process's temperature, isn't tested here.", "the_layer_alone_in_rev-vdW-DF2": {"copies_by_their_bonds": {"C to 1 Al": 6}}, "known_errors": ["Against 9 binding energies of H, O and small molecules on Ru, Rh and Ir, derived from measurements, the mean absolute error was 0.33 eV (29% of the mean size) in rev-vdW-DF2, 0.49 (43%) in r²SCAN+rVV10, 0.33 (29%) in optB88-vdW and 0.29 (25%) in RPBE. In rev-vdW-DF2, all of them were too strong. RPBE's error is mostly that of NH₃ and two alkanes, which it binds too weakly or not at all. In rev-vdW-DF2, 7 differences between them of over 0.2 eV (0.61 on average) were 25% off, and 100% had the right sign. So rev-vdW-DF2 missed our pass mark (0.2 eV and 25%, with differences under 50% off and 85% right in sign). Trends between faces are barely tested. No measured case had a halogen, a precursor or a large ligand, or was on Mo or a compound.", "That check is of clean faces. Among spectators only two values were checked, water's binding among O on Ru and CO's barrier to burning among O on Rh (with 0.44 of a layer, against the measured 0.5), and the mean absolute error was 0.18 eV (20% of the mean size) in rev-vdW-DF2, 0.33 (37%) in r²SCAN+rVV10, 0.18 (21%) in optB88-vdW and 0.27 (30%) in RPBE. These are too few for a pass.", "A lower arrangement may exist. A fragment that is no step's reactant has seldom had such a start.", "Of 161 random states and tops on covered faces, a search twice as long from another seed found one lower by over 0.1 eV for 29 (18%), by 1.12 eV at most, and only a higher one for 25. It found one for 1 of the 2 that had none.", "In 14 random cases with no spin in the narrower cells, VASP's r²SCAN+rVV10 gave the saddles' heights over their two ends within 0.008 eV of this program's on average (1.0% of their mean size), and 0.04 eV at worst."], "search": "The learned potential PET-MAD relaxed 56 starts, and then 32 changes to the lowest. Another learned potential relaxed the lowest again. DFT relaxed 5 of the proposed structures.", "reaction": "F(g) → F*", "its_energy_eV": {"covered": {"rev-vdW-DF2": -5.54, "r²SCAN+rVV10": -5.35, "optB88-vdW": -5.59, "RPBE": -5.04, "range": "0.55 eV, 10% of their mean size (0.24 eV without RPBE)", "signs": "agree"}, "clean": {"rev-vdW-DF2": -5.93, "r²SCAN+rVV10": -5.72, "optB88-vdW": -5.96, "RPBE": -5.56}}, "rise_from_the_clean_face_eV": {"rev-vdW-DF2": 0.39, "r²SCAN+rVV10": 0.36, "optB88-vdW": 0.38, "RPBE": 0.52, "range": "0.16 eV, 39% of their mean size (0.03 eV without RPBE)", "signs": "agree"}, "in_rev-vdW-DF2": {"bonded": "F to 1 Al", "bonded_on_the_clean_face": "F to 1 Al", "bonds_to_the_slab_Å": {"F1–Al(s)": [1.7]}, "bader_charge_e": -0.89, "work_function_eV": {"the_layer_alone": 4.9, "with_it": 5.25}, "to_the_nearest_spectators_Å": ["F1–H(l) 2.51", "F1–H(l) 2.52", "F1–C(l) 3.31"], "structure_Å": "F1 0.00 0.00 1.61; Al(s) 0.12 -0.08 -0.08; H(l) 1.28 1.97 2.50; H(l) -1.34 -1.94 2.51; C(l) 2.74 -1.82 1.98"}, "run_times": ["a search for a fragment's layers with the learned potential PET-MAD (140 atoms): 3,608 s on 16 vCPUs (AMD EPYC).", "anneals by molecular dynamics, and relaxations with a learned potential, and not DFT (108 atoms): 121 s on one shared H100.", "relaxations with a learned potential, and not DFT, 2 runs (108 to 109 atoms): 1 s each on one shared H100.", "rev-vdW-DF2 relaxation of a slab in our DFT code, 10 runs (108 to 109 atoms): 53 to 430 s each on 16 vCPUs (AMD EPYC, Intel Xeon).", "rev-vdW-DF2 single point on a slab in our DFT code, with a search for lower electronic states, 3 runs (108 to 109 atoms): 84 to 266 s each on 16 vCPUs (AMD EPYC, Intel Xeon).", "a search for a fragment's poses with the learned potential PET-MAD (85 atoms): 49 s on 16 vCPUs (Intel Xeon).", "a search for a fragment's poses among spectators with the learned potential PET-MAD (109 atoms): 376 s on 16 vCPUs (Intel Xeon).", "r²SCAN+rVV10 single point on a slab in our DFT code, with a search for lower electronic states, 2 runs (108 to 109 atoms): 141 to 163 s each on 16 vCPUs (AMD EPYC).", "optB88-vdW single point on a slab in our DFT code, with a search for lower electronic states, 2 runs (108 to 109 atoms): 43 to 47 s each on 16 vCPUs (AMD EPYC).", "RPBE single point on a slab in our DFT code, with a search for lower electronic states, 2 runs (108 to 109 atoms): 37 to 161 s each on 16 vCPUs (AMD EPYC, Intel Xeon).", "rev-vdW-DF2 force constants of an adsorbate by finite differences in our DFT code (109 atoms): 96 s on 16 vCPUs (Intel Xeon)."]}